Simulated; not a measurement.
{"formula": "NdGaO3", "space_group": "Pnma", "property": "relaxed structure and ground state", "method": {"name": "B3LYP", "program": "our DFT code", "in_general": "The crystal is relaxed with density functional theory in our DFT code, a plane-wave PAW code, using B3LYP, a hybrid functional that was fitted to molecules, with a fifth of exact exchange, with spin. DFT starts from a learned potential's guess (PET-MAD or PET-OMat) where that lies near the starting structure, and from the starting structure too where the guess goes far. A few collinear magnetic orders are tried wherever a moment survives, and the relaxation keeps the starting symmetry unless such an order lowers it. All this is at 0 K, for perfectly ordered crystals, without zero-point energy, spin–orbit coupling, a Hubbard U or long-range dispersion forces. Here r²SCAN relaxes each crystal first and searches its magnetic orders. B3LYP then relaxes it again on a coarser k-mesh, and its energy is corrected to the usual mesh by the change that r²SCAN shows between the two. In HSE06, where we tested it, that leaves an error of about 2 meV per atom in an insulator, and up to 20 in a metal. Where both functionals give a crystal no moments and a gap of over 0.15 eV, and r²SCAN shows that the coarser mesh displaces its structure, that is corrected in the same way.", "caveats": ["Holding 4f in the core can leave false steps in formation energy against La and Lu, which keep it in the valence. We haven't measured them in B3LYP. A frozen 4f shell overstates the lanthanides' contraction. In our r²SCAN tests against measured cells, insulators' volumes were typically 2% too large with Pr or Nd and 1 to 2% too small with Dy to Tm, against 0.5% too large with Y, La or Lu.", "Our PAW files hold the 4f electrons of Nd in the core, as those of a trivalent ion, so its 4f moments and levels are left out unless a method treats that shell by name."]}, "notes": ["Nd is calculated as trivalent, with its 4f electrons held in the core, so their moment and levels are left out. Its PAW file is pslibrary's, regenerated by Quantum ESPRESSO 7.5's atomic code with an added f projector that was set by agreement with VASP.", "Holding 4f in the core can leave false steps in formation energy against La and Lu, which keep it in the valence. We haven't measured them in B3LYP. A frozen 4f shell overstates the lanthanides' contraction. In our r²SCAN tests against measured cells, insulators' volumes were typically 2% too large with Pr or Nd and 1 to 2% too small with Dy to Tm, against 0.5% too large with Y, La or Lu."], "structure": {"cell": {"a": 5.608, "b": 7.786, "c": 5.466}, "sites": [["Nd", "4c", 0.051, 0.25, 0.4878], ["Ga", "4a", 0, 0, 0], ["O", "4c", 0.4776, 0.25, 0.5847], ["O", "8d", 0.2076, 0.5452, 0.7086]], "relaxed_in": "B3LYP", "starting_structure": "a measured one from the Crystallography Open Database", "before_relaxation": {"space_group": "Pnma", "cell": {"a": 5.495, "b": 7.687, "c": 5.418}, "sites": [["Nd", "4c", 0.0427, 0.25, 0.4909], ["Ga", "4a", 0, 0, 0], ["O", "4c", 0.4819, 0.25, 0.5803], ["O", "8d", 0.2092, 0.5426, 0.7098]]}}, "values": {"volume_Å3_per_atom": 11.93, "density_g_per_cm3": 7.29, "formation_energy_eV_per_atom": -2.834, "band_gap_eV": 5.47, "least_direct_gap_eV": 5.56, "magnetic_order_without_4f_moments": "none"}, "measured": ["Measured at an unlisted temperature: a = 5.495 Å, b = 7.687 Å and c = 5.418 Å (Vasylechko et al., Journal of Alloys and Compounds 297, 46, 2000; COD 1522094). The relaxed volume is 4.3% larger. In the measured cell, the relaxed fractional coordinates put every atom within 0.05 Å of its measured place."], "notes_on_the_results": {"notes": ["Relaxed NdGaO₃: space group Pnma, 20 atoms in the primitive cell, 11.93 Å³ per atom, 7.29 g/cm³", "Neighbours: Nd has 8 O at 2.37 to 2.74 Å [1 more O at 3.16 Å]. Ga has 6 O (4 at 2.00 and 2 at 2.03 Å) [GaO₆ octahedron]. O1 has 2 Ga at 2.00 Å (152° apart) and 2 Nd at 2.37 and 2.45 Å. O2 has 2 Ga at 2.00 and 2.03 Å (152° apart) and 3 Nd (1 at 2.41, 1 at 2.59 and 1 at 2.74 Å). The shortest Nd–Ga distance is 3.18 Å, Nd–Nd 3.82 Å and Ga–Ga 3.89 Å.", "Formation energy: −2.834 eV per atom, from double hcp Nd (space group P6_3/mmc), α-Ga (space group Cmce) and O₂ molecules.", "Magnetism: no moments. Nd's 4f moment is left out, since its 4f electrons are held in the core.", "r²SCAN had relaxed the crystal to 11.57 Å³ per atom.", "Band gap (B3LYP): 5.47 eV, indirect, from the zone-boundary point k = (0.5, 0, 0.5) to Γ. The least direct gap is 5.56 eV, at Γ. On this structure r²SCAN's gap is 4.18 eV, and its least direct gap is 4.29 eV. Here k is in the reciprocal axes of the conventional cell."]}, "run_times": {"this_calculation": ["The learned potential PET-OMat, first guess at the structure, which DFT may not use (20 atoms): 8 s on 4 vCPUs (AMD EPYC).", "Our DFT code, r²SCAN single point, 4 runs (20 atoms): from 8 s (18 k-points) to 22 s (180 k-points) on 4 vCPUs (Intel Xeon), summing to 71 s.", "Our DFT code, r²SCAN relaxation (20 atoms, 36 k-points, 5 steps): 15 s on 4 vCPUs (Intel Xeon 6975P-C).", "Our DFT code, B3LYP relaxation (20 atoms, 18 k-points, 6 steps): 2.9 min on 16 vCPUs (AMD EPYC).", "Our DFT code, r²SCAN single point with band energies (20 atoms, 36 k-points, bands at 71 k-points): 6 s on 16 vCPUs (AMD EPYC).", "Our DFT code, r²SCAN single point with band energies (20 atoms, 36 k-points, bands at 8 k-points): 11 s on 4 vCPUs (Intel Xeon).", "Our DFT code, B3LYP single point with band energies (20 atoms, 24 k-points, bands at 1 k-point): 28 s on 16 vCPUs (AMD EPYC).", "Together these used 63 vCPU-minutes."]}}